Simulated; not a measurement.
{"formula": "MgZn3W4O16", "space_group": "P2", "property": "Seebeck coefficient against doping and temperature", "of": {"carriers": "holes"}, "method": {"name": "Boltzmann equation at a constant relaxation time, on HSE06's bands with spin–orbit coupling, as our own script fitted them to its levels and r²SCAN's", "program": "The DFT code and BoltzTraP2 26.3.1", "known_error": "In our only tests with gaps over 1 eV in r²SCAN, on three oxides and TiCoSb, whose gaps reach 2.2 eV, it fell short of all 14 measured coefficients, typically by a third."}, "notes": ["BoltzTraP2 interpolated the bands from 218 k-points that symmetry leaves distinct, and misses further points near the edges by about 1 meV.", "Each mass is that of one parabolic band with as many holes and the same conductivity or Seebeck coefficient.", "The values without an axis are for grains of all orientations side by side. In so low a symmetry the axes are the conductivity's principal ones, which are found anew at each doping and temperature.", "While one sign of carrier conducts, the coefficient depends on how the relaxation time changes with energy, and not on its length. The second set of values has scattering in proportion to the density of states, which in doped crystals missed measurements by more, nearly always falling short, and sometimes had the wrong sign.", "Doping only moves the Fermi level in the static crystal's bands, which is crude at 10²¹ per cm³. Phonon drag and polarons are left out, and whether the crystal can be so doped or so heated isn't calculated.", "The remaining notes are on the crystal's structure and ground state.", "In a wide-gap oxide of Ti, V, Nb, Ta, Mo or W, the gap in r²SCAN is typically 0 to 15% below the measured edge of absorption, by our tests."], "caution": "Some of these results are doubtful; see the notes after them.", "structure": {"cell": {"a": 6.757, "b": 5.714, "c": 6.815, "beta": 92.84}, "sites": [["Mg", "1a", 0, 0.0008, 0], ["Zn", "1d", 0.5, 0.0108, 0.5], ["Zn", "2e", 0.2513, 0.6512, 0.7499], ["W", "1b", 0, 0.1482, 0.5], ["W", "1c", 0.5, 0.1477, 0], ["W", "2e", 0.2488, 0.5138, 0.2502], ["O", "2e", 0.0456, 0.7092, 0.1969], ["O", "2e", 0.0491, 0.2247, 0.2353], ["O", "2e", 0.2012, 0.4382, 0.5156], ["O", "2e", 0.2047, 0.9552, 0.5519], ["O", "2e", 0.2957, 0.9554, 0.9484], ["O", "2e", 0.2981, 0.4375, 0.985], ["O", "2e", 0.4517, 0.2255, 0.2651], ["O", "2e", 0.4536, 0.7066, 0.3018]], "relaxed_in": "r²SCAN", "starting_structure": "a guess, made by putting other elements into another crystal's structure, and relaxing or resizing it with learned potentials"}, "values": {"net_doping_per_cm3": [1e+18, 1e+19, 1e+20, 1e+21], "seebeck_coefficient_microvolt_per_K": {"300 K": [687, 489, 296, 131], "600 K": [782, 583, 386, 195], "900 K": [829, 630, 432, 237]}, "seebeck_coefficient_with_scattering_by_density_of_states_microvolt_per_K": {"300 K": [596, 399, 208, 54], "600 K": [705, 507, 310, 126], "900 K": [766, 568, 370, 179]}, "seebeck_coefficient_by_axis_microvolt_per_K": {"best conducting": {"300 K": [675, 478, 284, 119], "600 K": [766, 568, 371, 180], "900 K": [813, 614, 416, 221]}, "second": {"300 K": [681, 484, 292, 135], "600 K": [788, 589, 392, 203], "900 K": [835, 637, 438, 243]}, "third": {"300 K": [736, 538, 342, 155], "600 K": [809, 611, 413, 217], "900 K": [852, 653, 455, 258]}}, "conductivity_over_relaxation_time_1e18_per_ohm_m_s": {"300 K": [0.0094, 0.094, 0.93, 8.0], "600 K": [0.0063, 0.063, 0.62, 5.6], "900 K": [0.0045, 0.045, 0.44, 4.1]}, "conductivity_over_relaxation_time_by_axis_1e18_per_ohm_m_s": {"best conducting": {"300 K": [0.016, 0.16, 1.6, 12], "600 K": [0.0095, 0.095, 0.94, 8.1], "900 K": [0.0063, 0.063, 0.62, 5.6]}, "second": {"300 K": [0.0079, 0.078, 0.76, 6.4], "600 K": [0.0053, 0.053, 0.52, 4.7], "900 K": [0.0039, 0.039, 0.38, 3.6]}, "third": {"300 K": [0.0045, 0.045, 0.46, 5.1], "600 K": [0.0041, 0.041, 0.41, 3.9], "900 K": [0.0033, 0.033, 0.32, 3.1]}}, "fermi_level_below_the_valence_band_top_eV": {"300 K": [-0.14, -0.08, -0.01, 0.07], "600 K": [-0.35, -0.23, -0.11, 0.02], "900 K": [-0.59, -0.41, -0.23, -0.04]}, "conductivity_mass_in_electron_masses": {"300 K": [3.0, 3.0, 3.0, 3.5], "600 K": [4.5, 4.5, 4.5, 5.1], "900 K": [6.3, 6.3, 6.3, 6.9]}, "seebeck_mass_in_electron_masses": {"300 K": [4.5, 4.5, 4.6, 5.1], "600 K": [4.7, 4.7, 4.7, 4.6], "900 K": [4.5, 4.5, 4.5, 4.4]}, "highest_power_factor_over_relaxation_time_1e10_W_per_m_K2_s": {"300 K": 14, "600 K": 21, "900 K": 23}, "doping_at_that_power_factor_per_cm3": {"300 K": 8e+20, "600 K": 1e+21, "900 K": 1e+21}, "seebeck_coefficient_at_that_power_factor_microvolt_per_K": {"300 K": 146, "600 K": 195, "900 K": 237}, "gap_of_these_bands_eV": 4.48}, "ground_state": {"method": "r²SCAN", "program": "dft", "energy_above_hull_meV_per_atom": 0, "magnetic_order": "none"}, "notes_on_the_results": {"notes": ["The bands are r²SCAN's, corrected by a fit to HSE06's own levels at 40 k-points. Near the edges the fit misses a point that is left out of it by about 5 meV, on average.", "The bands have a gap of 4.48 eV, against a gap of 3.40 eV in r²SCAN with spin–orbit coupling.", "Within 0.3 eV of their top, the valence bands have maxima at the zone-boundary point k = (0, 0, 0.5) (one valley), at the zone-boundary point k = (0, 0.5, 0) (one valley, 0.07 eV lower), at the zone-boundary point k = (0, 0, 0.5) (one valley, 0.09 eV lower), at the zone-boundary point k = (0.5, 0.5, 0) (one valley, in one spin–orbit branch, 0.14 eV lower) and further off at other points. Here k is in the reciprocal axes of the conventional cell. Valleys with a barrier of under 15 meV between them count as one. Where the coupling parts the spins, a valley that is named for a point may lie beside it.", "The highest power factor is sought among the dopings of 10¹⁷ to 10²¹ per cm³ that give the coefficient the carriers' own sign, and leave the Fermi level within 0.5 eV of the gap. At 600 and 900 K it is still rising at one of those limits."]}, "run_times": {"this_property": ["r²SCAN+SOC single point with band energies, 6 runs (24 atoms, 36 k-points): from 46 s (bands at 10 k-points) to 2.1 min (bands at 66 k-points) on 16 vCPUs (Intel Xeon), summing to 8.8 min.", "Gaussian-process model of a hybrid's correction to the bands, 3 runs: 4 to 5 s each on 4 vCPUs (Intel Xeon), summing to 14 s.", "HSE06+SOC single point with band energies, 5 runs (24 atoms, 3×3×3 k-mesh, bands at 6 k-points, light settings): 2.5 to 2.9 min each on 32 vCPUs (Intel Xeon), summing to 13 min.", "BoltzTraP2, band interpolation and Boltzmann transport (24 atoms, 44 bands, 218 irreducible k-points): 11 s on 4 vCPUs (Intel Xeon).", "BoltzTraP2, band interpolation and search for valleys (24 atoms, 44 bands, 218 irreducible k-points): 3 s on 4 vCPUs (Intel Xeon).", "Together these used 9.5 vCPU-hours."]}}